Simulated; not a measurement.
{"formula": "Y2MgPt3Ge4", "space_group": "P-4m2", "property": "orbital make-up of the electronic states", "method": {"name": "r²SCAN, with Löwdin's projections of the states", "program": "our DFT code", "known_error": "In our tests on 61 crystals, our DFT code and VASP agreed within 0.05 eV on a centre and 1 point on a share nine times in ten, but another choice of orbitals often changes a share by 10 to 60% of itself, and typically moves a centre by 0.1 eV, or by 0.3 for an early metal's d and 0.7 for a metal's p."}, "notes": ["Our DFT code projects the states on free atoms' orbitals, made orthogonal by Löwdin's method, and our own script averages over energy, so counts and shares are approximate.", "A shell's centre is the mean energy of the middle 80% of its filled states, over all its element's atoms, and its marks are the means around their 10% and 90% points. Its count includes its share of the bonds, so a formally empty shell has one too.", "Energies are from the Fermi level, and states are counted down to −12 eV, or −17 for Y 4d, Ge 4s and Ge 4p. A shell may have gaps between its marks, so its centre is a mean and needn't be a level. Weight in a distant band can pull a mark far out, and the centre too.", "Densities of states are of both spins, and are converged to about 5%, except beside narrow peaks and in dips. Those at the Fermi level are averaged over about 0.1 eV, so beside a steep edge they take in its tail.", "The rest of the states lies in shells that aren't named, such as most elements' outer s, or in no orbital, as between the atoms. Most metals' empty p shells aren't projected on, so their neighbours' counts and shares take in part of that weight.", "The d shell of Y is wide enough to take in part of the neighbours' states, so its weight in the filled states and at the Fermi level can be too high.", "These states are calculated without spin–orbit coupling, which would split Pt 5d."], "structure": {"cell": {"a": 4.108, "c": 11.079}, "sites": [["Y", "2g", 0, 0.5, 0.2471], ["Mg", "1a", 0, 0, 0], ["Pt", "1b", 0.5, 0.5, 0], ["Pt", "2g", 0, 0.5, 0.6329], ["Ge", "1c", 0.5, 0.5, 0.5], ["Ge", "1d", 0, 0, 0.5], ["Ge", "2g", 0, 0.5, 0.8531]], "relaxed_in": "r²SCAN", "starting_structure": "a calculated one from the Alexandria database"}, "values": {"filled_shells": {"Y 4d": {"electrons_per_atom": 2.1, "centre_eV": -2.59, "lower_mark_eV": -7.7, "upper_mark_eV": -0.4}, "Pt 5d": {"electrons_per_atom": 9.0, "centre_eV": -3.94, "lower_mark_eV": -5.8, "upper_mark_eV": -1.9}, "Ge 4s": {"electrons_per_atom": 1.4, "centre_eV": -9.14, "lower_mark_eV": -11.4, "upper_mark_eV": -2.9}, "Ge 4p": {"electrons_per_atom": 3.1, "centre_eV": -3.63, "lower_mark_eV": -6.9, "upper_mark_eV": -0.7}}, "states_at_the_fermi_level_per_eV_per_atom": 0.3, "mean_states_per_eV_per_atom_in_ranges_from_the_fermi_level": {"−1.5 to 0 eV": 0.5, "−0.3 to 0 eV": 0.4, "0 to 0.3 eV": 0.27, "0 to 1.5 eV": 0.27}, "shares_at_the_fermi_level_percent": {"Ge 4p": 39, "Y 4d": 25, "Pt 5d": 21, "Ge 4s": 5, "the rest": 10}, "states_at_the_fermi_level_per_eV_per_atom_of_its_element": {"Y 4d": 0.38, "Pt 5d": 0.21, "Ge 4s": 0.039, "Ge 4p": 0.29}}, "ground_state": {"method": "r²SCAN", "program": "our DFT code", "energy_above_hull_meV_per_atom": 49, "magnetic_order": "none"}, "notes_on_the_results": {"notes": ["Within 1.5 eV of the Fermi level the density of states, per eV and atom and averaged over about 0.1 eV, is highest (0.60) at the lower end of that range. Within 1.5 eV of the Fermi level it is lowest (0.21) at +1.40 eV."]}, "run_times": {"this_property": ["Our DFT code, r²SCAN single point with density of states (10 atoms, 324 k-points, 1,536-point k-mesh for the density of states): 31 s on 16 vCPUs (AMD EPYC)."]}}